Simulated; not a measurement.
{"formula": "BeCdSi2P4", "space_group": "I-4", "property": "orbital make-up of the electronic states", "method": {"name": "r²SCAN, with Löwdin's projections of the states", "program": "our DFT code", "known_error": "In our tests on 61 crystals, our DFT code and VASP agreed within 0.05 eV on a centre and 1 point on a share nine times in ten, but another choice of orbitals often changes a share by 10 to 60% of itself, and typically moves a centre by 0.1 eV, or by 0.3 for an early metal's d and 0.7 for a metal's p."}, "notes": ["Our DFT code projects the states on free atoms' orbitals, made orthogonal by Löwdin's method, and our own script averages over energy, so counts and shares are approximate.", "A shell's centre is the mean energy of the middle 80% of its filled states, over all its element's atoms, and its marks are the means around their 10% and 90% points. Its count includes its share of the bonds, so a formally empty shell has one too.", "In our tests against measurement (in arXiv:1505.05245 and arXiv:2007.11150), r²SCAN put the d states of Zn and Cd 1.6 to 3.2 eV too high.", "Energies are from the valence-band top, and states are counted down to −17 eV. A shell may have gaps between its marks, so its centre is a mean and needn't be a level. Weight in a distant band can pull a mark far out, and the centre too.", "The shares of the highest filled and the lowest empty state are means over any states that are degenerate with them. Those within 0.3 eV can differ, since a flatter band nearby can outweigh that state.", "The remaining notes are on the crystal's structure and ground state.", "The gap in r²SCAN is typically 20 to 30% too narrow, by our tests."], "caution": "Some of these results are doubtful; see the notes after them.", "values": {"filled_shells": {"Cd 4d": {"electrons_per_atom": 9.9, "centre_eV": -8.24, "lower_mark_eV": -8.7, "upper_mark_eV": -7.5}, "Si 3p": {"electrons_per_atom": 2.4, "centre_eV": null, "lower_mark_eV": null, "upper_mark_eV": -2.0}, "P 3p": {"electrons_per_atom": 3.9, "centre_eV": -3.0, "lower_mark_eV": -6.8, "upper_mark_eV": -0.6}}, "shares_within_0.3_eV_of_the_valence_band_top_percent": {"P 3p": 86, "Si 3p": 3, "Cd 4d": 2, "the rest": 9}, "shares_within_0.3_eV_of_the_conduction_band_bottom_percent": {"Si 3p": 31, "P 3p": 16, "the rest": 53}, "shares_of_the_highest_filled_state_percent": {"P 3p": 87, "Cd 4d": 2, "Si 3p": 1, "the rest": 9}, "shares_of_the_lowest_empty_state_percent": {"Si 3p": 33, "P 3p": 16, "the rest": 51}}, "structure": {"cell": {"a": 5.376, "c": 10.466}, "sites": [["Be", "2a", 0, 0, 0], ["Cd", "2c", 0, 0.5, 0.25], ["Si", "2b", 0, 0, 0.5], ["Si", "2d", 0, 0.5, 0.75], ["P", "8g", 0.2257, 0.2668, 0.8856]], "relaxed_in": "r²SCAN", "starting_structure": "a calculated one from the Open Quantum Materials Database"}, "ground_state": {"method": "r²SCAN", "program": "our DFT code", "energy_above_hull_meV_per_atom": 48, "magnetic_order": "none"}, "notes_on_the_results": {"notes": ["Part of Si 3p lies far down, among the s bands, which pull its lower mark down to −11.1 eV, and can pull its centre too, which comes out at −5.27 eV, so neither is given as a value.", "The rest of the states lies in shells that aren't named, such as most elements' outer s, or in no orbital, as between the atoms. At the conduction-band bottom it is so large that the named shells are a poor description. Most metals' empty p shells aren't projected on, so their neighbours' counts and shares take in part of that weight."]}, "run_times": {"this_property": ["Our DFT code, r²SCAN single point with density of states (8 atoms, 6×6×6 k-mesh, 12×12×12 k-mesh for the density of states): 10 s on 16 vCPUs (AMD EPYC)."]}}